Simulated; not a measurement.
{"material": "amorphous Hf₆₂Y₃₈ oxide", "family": "amorphous high-κ oxides", "design": {"base": "Hf", "second": "Y", "second_percent": 38, "third": null, "third_percent": 0, "fourth": null, "fourth_percent": 0, "nitrogen": 0}, "nominal_atomic_percent": {"Hf": 22.06, "O": 64.41, "Y": 13.52}, "method": "One cell of this glass, which learned potentials quenched from the melt and DFT then relaxed. One cell's values scatter about the glass's. Springs kept the hot anions from pairing. So fast a quench leaves more disorder than a real glass has, and the composition may really crystallise or unmix. VASP then calculated the cells in r²SCAN+rVV10 at one k-point, without spin. A cell counts as relaxed if no force is over 0.15 eV/Å. A learned potential proposes how the ions follow a strain or a field, and directions in which it slides are pinned. That can leave one cell's modulus a fifth too high. The moduli are Voigt's averages, an upper bound. Neighbours are counted within 1.32 times the cation's usual distance to its three nearest anions, and their means are over the cations. The mean bond length averages each kind of bond's median. The formation energy is from the elements' crystals and molecules, whose runs had their own cutoff and k-meshes, with no correction. The electrons' responses are plain r²SCAN's. The spectrum is of independent electrons on a finer mesh, with the empty bands raised by HSE06's shift. Tauc's line is fitted where α is 30,000 to 200,000 per cm, and no gap is given where it ends well below the cells' lowest transitions. The index is at 633 nm, from ε∞ in a finite field, with that spectrum's dispersion.", "check_against_measurements": {"summary": "Against measurements on dense films and bulk glasses of oxides and oxynitrides, this method's mean error, and its root-mean-square error in a change, were: density 1% low and 5% (45 cases); Young's modulus 18% low and 21% (29 cases); index 1% high and 3% (34 cases); dielectric constant κ 3% low and 37% (76 cases); Tauc gap 13% low and 23% (31 cases, and 1 with no value). Over amorphous materials of all sorts, they were 1% high and 2% for 50 bond lengths, and 1% high and 13% for 53 coordination numbers. No formation energy or thermal conductivity was compared.", "properties": {"density": {"bar": "met", "least_change_taken_as_resolved": "12%"}, "Young's modulus": {"bar": "missed, with an error in a change of 21% (23% among films), against a bar of 11% and 64% for predicting no change", "least_change_taken_as_resolved": "26%"}, "refractive index": {"bar": "missed, with an error in a change of 4.1% among films, against a bar of 3.5% and 19% for predicting no change", "least_change_taken_as_resolved": "7%"}, "dielectric constant κ": {"bar": "missed, with an error in a change of 37% (45% among films), against a bar of 15% and 90% for predicting no change", "least_change_taken_as_resolved": "57%"}, "Tauc gap": {"bar": "missed, with an error in a change of 23%, against a bar of 9% and 39% for predicting no change", "least_change_taken_as_resolved": "26%"}, "mean bond length": {"bar": "missed, with an error in a change of 2.7% among films, against a bar of 2% and 22% for predicting no change", "least_change_taken_as_resolved": "4%"}, "mean coordination number": {"bar": "missed, with an error in a change of 13% (15% among films), against a bar of 10% and 69% for predicting no change", "least_change_taken_as_resolved": "17%"}}}, "atoms_in_the_cell": {"Hf": 22, "O": 65, "Y": 14}, "density_g_per_cm3": 7.924, "youngs_modulus_gpa": 138.914, "mean_coordination": 6.417, "mean_bond_length_angstrom": 2.189, "formation_energy_ev_per_atom": -3.808, "static_dielectric_constant": 19.879, "refractive_index": 2.055, "tauc_gap_ev": 5.504, "bulk_modulus_gpa": 134.086, "shear_modulus_gpa": 52.328, "electronic_dielectric_constant": 4.103, "hse06_gap_between_levels_at_gamma_ev": 5.137, "failures": [], "structure_from_the_learned_potential": {"cubic_cell_side_angstrom": 10.943, "positions_angstrom": {"Hf": [[6.174, 6.647, 8.855], [4.486, 9.055, 8.414], [3.217, 0.843, 8.802], [0.543, 0.823, 2.999], [4.831, 3.698, 8.324], [0.94, 2.718, 10.415], [8.473, 2.328, 8.419], [1.725, 3.451, 7.353], [5.64, 8.219, 4.894], [10.246, 5.527, 8.49], [3.875, 2.532, 1.017], [8.396, 9.935, 9.122], [6.196, 0.897, 10.317], [2.43, 10.02, 5.581], [10.294, 0.447, 6.558], [1.176, 4.707, 2.978], [0.445, 7.035, 5.336], [5.199, 10.872, 3.0], [8.404, 7.965, 6.461], [4.77, 5.183, 2.843], [2.67, 9.982, 0.436], [3.495, 2.443, 4.449]], "O": [[7.368, 2.553, 10.151], [5.263, 3.803, 4.328], [1.68, 10.352, 2.132], [2.595, 1.063, 10.911], [1.291, 8.753, 4.445], [10.27, 0.09, 4.595], [0.296, 2.225, 6.538], [3.599, 1.375, 2.641], [6.392, 9.009, 3.052], [1.798, 8.15, 0.685], [9.585, 0.622, 8.641], [6.615, 5.931, 2.268], [2.72, 3.919, 5.564], [2.118, 0.823, 4.713], [7.096, 9.471, 5.69], [7.129, 0.57, 3.563], [9.038, 4.078, 7.467], [6.453, 2.905, 7.344], [4.789, 7.955, 6.714], [9.016, 7.844, 2.049], [7.834, 6.431, 7.695], [4.71, 10.513, 9.853], [6.604, 8.779, 8.592], [0.351, 1.998, 1.245], [9.269, 9.602, 7.225], [5.657, 1.09, 1.312], [9.895, 8.881, 9.872], [3.107, 4.825, 8.229], [7.165, 6.816, 5.133], [2.456, 9.709, 9.282], [5.463, 3.72, 1.497], [4.513, 6.674, 4.238], [1.041, 10.369, 6.977], [8.582, 1.636, 6.32], [10.249, 7.186, 7.147], [3.854, 10.537, 7.151], [2.599, 3.806, 0.084], [5.798, 4.815, 9.7], [4.048, 9.474, 4.277], [7.789, 10.731, 10.896], [1.968, 6.238, 4.073], [6.998, 0.54, 8.399], [9.82, 0.077, 2.112], [0.752, 6.79, 9.448], [4.26, 9.46, 1.538], [3.96, 6.524, 1.5], [0.506, 2.893, 3.674], [4.986, 1.114, 4.77], [6.977, 6.928, 10.627], [0.559, 5.055, 6.518], [3.092, 3.858, 2.755], [9.893, 2.741, 9.952], [0.819, 5.611, 1.295], [9.312, 5.643, 10.253], [4.587, 2.207, 9.822], [4.278, 7.375, 9.5], [1.48, 1.783, 8.743], [3.582, 2.282, 7.383], [8.121, 4.1, 4.456], [9.535, 7.93, 4.78], [5.33, 5.409, 7.207], [10.493, 5.491, 4.053], [1.964, 7.696, 6.68], [8.355, 3.329, 1.726], [0.751, 4.242, 9.027]], "Y": [[7.122, 4.726, 6.263], [2.655, 8.065, 2.835], [6.911, 2.754, 3.16], [2.535, 6.021, 10.498], [8.51, 6.257, 3.438], [5.855, 7.815, 1.217], [10.413, 7.306, 0.418], [8.685, 9.765, 3.383], [9.139, 1.598, 0.706], [3.392, 6.052, 6.247], [7.411, 4.695, 0.262], [10.101, 3.595, 5.322], [0.623, 8.686, 8.359], [6.602, 0.707, 6.204]]}}, "structure_relaxed_by_dft": {"cubic_cell_side_angstrom": 10.918, "positions_angstrom": {"Hf": [[6.155, 6.625, 8.825], [4.468, 9.032, 8.398], [3.198, 0.838, 8.758], [0.566, 0.807, 3.003], [4.809, 3.692, 8.307], [0.932, 2.732, 10.406], [8.444, 2.337, 8.403], [1.712, 3.456, 7.342], [5.627, 8.2, 4.878], [10.224, 5.524, 8.457], [3.856, 2.52, 1.016], [8.364, 9.913, 9.103], [6.172, 0.902, 10.295], [2.415, 9.959, 5.587], [10.267, 0.445, 6.556], [1.178, 4.689, 2.979], [0.436, 7.021, 5.307], [5.189, 10.84, 2.991], [8.381, 7.944, 6.437], [4.752, 5.165, 2.832], [2.681, 9.957, 0.415], [3.468, 2.426, 4.457]], "O": [[7.348, 2.549, 10.147], [5.26, 3.814, 4.344], [1.709, 10.314, 2.131], [2.588, 1.057, 10.884], [1.256, 8.74, 4.416], [10.256, 0.098, 4.589], [0.291, 2.222, 6.54], [3.579, 1.371, 2.648], [6.375, 8.98, 3.05], [1.794, 8.126, 0.663], [9.555, 0.628, 8.631], [6.596, 5.905, 2.259], [2.697, 3.931, 5.545], [2.125, 0.802, 4.717], [7.08, 9.454, 5.681], [7.129, 0.557, 3.529], [9.015, 4.074, 7.438], [6.444, 2.893, 7.35], [4.798, 7.918, 6.712], [8.985, 7.814, 2.033], [7.817, 6.413, 7.67], [4.68, 10.493, 9.839], [6.592, 8.766, 8.578], [0.367, 1.997, 1.265], [9.269, 9.577, 7.21], [5.623, 1.083, 1.309], [9.873, 8.873, 9.855], [3.091, 4.823, 8.219], [7.146, 6.795, 5.114], [2.45, 9.685, 9.241], [5.451, 3.695, 1.501], [4.497, 6.665, 4.222], [1.061, 10.39, 6.994], [8.561, 1.636, 6.307], [10.225, 7.177, 7.112], [3.861, 10.511, 7.12], [2.602, 3.809, 0.083], [5.781, 4.799, 9.682], [4.032, 9.457, 4.278], [7.752, 10.691, 10.881], [1.966, 6.229, 4.065], [6.98, 0.541, 8.392], [9.829, 0.053, 2.094], [0.741, 6.786, 9.406], [4.26, 9.43, 1.536], [3.945, 6.505, 1.498], [0.535, 2.871, 3.686], [4.997, 1.126, 4.745], [6.978, 6.904, 10.592], [0.563, 5.062, 6.518], [3.084, 3.844, 2.757], [9.864, 2.736, 9.939], [0.81, 5.587, 1.292], [9.294, 5.625, 10.222], [4.568, 2.201, 9.785], [4.273, 7.354, 9.49], [1.485, 1.804, 8.735], [3.57, 2.279, 7.331], [8.108, 4.087, 4.433], [9.507, 7.905, 4.751], [5.308, 5.392, 7.191], [10.474, 5.469, 4.056], [1.974, 7.741, 6.642], [8.35, 3.322, 1.741], [0.742, 4.242, 9.018]], "Y": [[7.08, 4.7, 6.221], [2.644, 8.057, 2.81], [6.88, 2.737, 3.159], [2.529, 6.019, 10.467], [8.491, 6.221, 3.415], [5.851, 7.788, 1.206], [10.386, 7.29, 0.406], [8.676, 9.734, 3.367], [9.121, 1.582, 0.717], [3.376, 6.041, 6.223], [7.405, 4.681, 0.266], [10.073, 3.571, 5.312], [0.6, 8.682, 8.334], [6.582, 0.702, 6.196]]}}, "run_times": ["melt and quench on the learned potential PET-MAD-S 1.6 (with VASP's single points, to correct its pressure), 6 runs (101 to 104 atoms): 4,313 to 11,421 s each on 4 vCPUs (AMD EPYC, Intel Xeon).", "r²SCAN+rVV10 relaxation in VASP, 6 runs (101 to 104 atoms): 445 to 922 s each on 16 vCPUs (AMD EPYC).", "r²SCAN response to a field in VASP, 4 runs (101 to 104 atoms): 2,056 to 3,438 s each on 16 vCPUs (AMD EPYC).", "r²SCAN+rVV10 force constants in VASP, 4 runs (101 to 104 atoms): 754 to 1,051 s each on 16 vCPUs (AMD EPYC).", "r²SCAN+rVV10 elastic constants in VASP, 6 runs (101 to 104 atoms): 792 to 2,114 s each on 16 vCPUs (AMD EPYC, Intel Xeon).", "HSE06 levels in VASP, 4 runs (101 to 104 atoms): 264 to 387 s each on 16 vCPUs (AMD EPYC).", "r²SCAN optical spectrum in VASP, 4 runs (101 to 104 atoms): 692 to 1,279 s each on 16 vCPUs (AMD EPYC)."]}